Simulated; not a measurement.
{"formula": "La2ZnRhO6", "space_group": "P2_1/c", "property": "electronic permittivity and Born charges", "method": {"name": "HSE06 perturbation theory, with the ions held, on the structure from r²SCAN, in its magnetic order", "program": "dft", "known_error": "In our tests of HSE06 on 15 magnetic insulators, beside four in which it gave no value or didn't finish, the electronic permittivity was typically 6% from the measured one, and no crystal's mean error was much over 10%, except in two compounds of Eu, whose values were 20 and 51% too high, but no tested crystal had a moment on a 4d or 5d metal."}, "notes": ["The indices and the reflectance, at normal incidence, hold well below the gap and above the vibrations, and the polarisability is by Clausius and Mossotti's relation. A single permittivity is a mean over directions, and the single index and the reflectance follow from the mean electronic permittivity. The principal indices are listed lowest first, and the birefringence is their spread.", "Tensors have x along a and y in the plane of a and b, and a Born tensor is that of the atom at its site's listed position, with a row for each direction of the field. An element's sites are numbered in the structure's order.", "The structure's stability wasn't tested in HSE06.", "The remaining notes are on the crystal's structure and ground state.", "r²SCAN can choose the wrong magnetic order, or give one to a crystal that really has none."], "caution": "Some of these results are doubtful; see the notes after them.", "structure": {"cell": {"a": 5.586, "b": 5.672, "c": 9.612, "beta": 125.11}, "sites": [["La", "4e", 0.2369, 0.0471, 0.7486], ["Zn", "2a", 0, 0, 0], ["Rh", "2d", 0.5, 0, 0.5], ["O", "4e", 0.1604, 0.2066, 0.4527], ["O", "4e", 0.2572, 0.7153, 0.4559], ["O", "4e", 0.3394, 0.0186, 0.2549]], "relaxed_in": "r²SCAN", "starting_structure": "a measured one from the Crystallography Open Database"}, "values": {"electronic_permittivity": 5.68, "refractive_index": 2.38, "principal_refractive_indices": [2.337, 2.394, 2.417], "birefringence": 0.08, "reflectance_below_the_gap": 0.167, "electronic_polarisability_Å3_per_formula_unit": 18.1, "electronic_permittivity_tensor": [[5.46, 0, 0], [0, 5.73, 0], [0, 0, 5.84]], "born_charges_e": [{"site": "La", "mean": 4.26, "tensor": [[4.35, 0.15, 0.27], [0.48, 4.27, 0.14], [-0.2, 0.37, 4.16]]}, {"site": "Zn", "mean": 3.05, "tensor": [[2.95, 0.12, -0.35], [-0.34, 3.08, 0.03], [0.31, 0.02, 3.13]]}, {"site": "Rh", "mean": 3.92, "tensor": [[3.31, 1.08, -0.16], [1.01, 3.83, 0.08], [-0.16, 0.23, 4.61]]}, {"site": "O1", "mean": -2.45, "tensor": [[-2.79, 0.37, -0.17], [0.4, -2.4, 0.12], [-0.29, 0.04, -2.16]]}, {"site": "O2", "mean": -2.65, "tensor": [[-2.36, -0.87, -0.27], [-0.75, -3.29, -0.47], [-0.18, -0.43, -2.31]]}, {"site": "O3", "mean": -2.65, "tensor": [[-2.33, 0.07, 0.43], [0.09, -2.05, 0.06], [0.6, 0.14, -3.56]]}]}, "ground_state": {"method": "r²SCAN", "program": "dft", "energy_above_hull_meV_per_atom": 0, "magnetic_order": "ferromagnetic", "kind_of_order_is_decided_in_this_method": false}, "notes_on_the_results": {"notes": ["Where the gap without exact exchange is narrow or closed, as it is here, HSE06's electronic permittivity can be far off.", "The remaining notes are on the crystal's structure and ground state.", "The magnetic order is undecided, since the lowest states are too close to rank with confidence.", "The gap depends on the order: in r²SCAN and on the same k-points, another state, with opposed spins and no net moment, has a gap of 0.30 eV.", "Without a U, the gap in r²SCAN of a compound with moments on an open d shell can be several times too narrow.", "The ground state leaves out spin–orbit coupling, which is strong on Rh, and can change or remove the moments, and with them the order and any gap."]}, "run_times": {"this_property": ["HSE06 single point (20 atoms, 36 k-points, spin-polarised): 1.7 min on 16 vCPUs (AMD EPYC).", "HSE06 DFPT permittivity and Born charges with their ground state (20 atoms, 36 k-points, spin-polarised): 54 min on 32 vCPUs (AMD EPYC).", "Together these used 29 vCPU-hours."]}}